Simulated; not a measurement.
{"formula": "Li4RhF7", "space_group": "F-43m", "property": "band gap", "method": {"name": "HSE06, without phonons or spin–orbit coupling, but for the values that name the coupling", "program": "dft", "known_error": "In our tests on 13 compounds of Ru, Rh or Os without moments, to which it gave under 2.3 eV, HSE06's gap was always wider than the measured one, by 0.35 eV on average."}, "notes": ["If this gap lies between the filled and the empty d levels of Rh, excitations within that shell can absorb light far below it.", "The change that spin–orbit coupling makes to the gap is from HSE06 made self-consistent with it."], "values": {"band_gap_eV": 4.3, "gap_type": "direct", "valence_top_at": "X", "conduction_bottom_at": "X", "least_direct_gap_eV": 4.3, "band_gap_with_spin_orbit_eV": 4.19, "least_direct_gap_with_spin_orbit_eV": 4.19}, "structure": {"cell": {"a": 8.324}, "sites": [["Li", "16e", 0.3729, 0.3729, 0.3729], ["Rh", "4a", 0, 0, 0], ["F", "4c", 0.25, 0.25, 0.25], ["F", "24f", 0.2399, 0, 0]], "relaxed_in": "r²SCAN", "starting_structure": "a calculated one, made by putting other elements into a structure from the Materials Project or the Crystallography Open Database and relaxing it with the learned potential PET-OMat"}, "ground_state": {"method": "r²SCAN", "program": "dft", "energy_above_hull_meV_per_atom": 36, "band_gap_eV": 2.39, "magnetic_order": "none"}, "run_times": {"this_property": ["HSE06 single point (12 atoms, 4×4×4 k-mesh): 14 s on 16 vCPUs (Intel Xeon).", "r²SCAN+SOC single point with band energies (12 atoms, 4×4×4 k-mesh, with a search for the band edges over many further k-points): 6 s on 16 vCPUs (Intel Xeon).", "HSE06+SOC single point with band energies (12 atoms, 4×4×4 k-mesh, bands at 1 k-point): 2.1 min on 16 vCPUs (Intel Xeon).", "Together these used 39 vCPU-minutes."]}}